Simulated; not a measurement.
{"formula": "Tb3Pt2Ga9", "space_group": "Immm", "property": "orbital make-up of the electronic states", "method": {"name": "r²SCAN, with Löwdin's projections of the states", "program": "our DFT code", "known_error": "In our tests on 61 crystals, our DFT code and VASP agreed within 0.05 eV on a centre and 1 point on a share nine times in ten, but another choice of orbitals often changes a share by 10 to 60% of itself, and typically moves a centre by 0.1 eV, or by 0.3 for an early metal's d and 0.7 for a metal's p."}, "notes": ["Our DFT code projects the states on free atoms' orbitals, made orthogonal by Löwdin's method, and our own script averages over energy, so counts and shares are approximate.", "A shell's centre is the mean energy of the middle 80% of its filled states, over all its element's atoms, and its marks are the means around their 10% and 90% points. Its count includes its share of the bonds, so a formally empty shell has one too.", "Energies are from the Fermi level, and states are counted down to −12 eV, or −17 for Tb 5d, Ga 4s and Ga 4p. A shell may have gaps between its marks, so its centre is a mean and needn't be a level. Weight in a distant band can pull a mark far out, and the centre too.", "Densities of states are of both spins, and are converged to about 5%, except beside narrow peaks and in dips. Those at the Fermi level are averaged over about 0.1 eV, so beside a steep edge they take in its tail.", "The rest of the states lies in shells that aren't named, such as most elements' outer s, or in no orbital, as between the atoms. Most metals' empty p shells aren't projected on, so their neighbours' counts and shares take in part of that weight.", "The d shell of Tb is wide enough to take in part of the neighbours' states, so its weight in the filled states and at the Fermi level can be too high.", "These states are calculated without spin–orbit coupling, which would split Pt 5d.", "The remaining notes are on the crystal's structure and ground state.", "Tb is calculated as trivalent, with its 4f electrons held in the core, so their moment and levels are left out. Its PAW file is pslibrary's, regenerated with an added f projector that was set by agreement with VASP.", "The ground state's values with spin–orbit coupling are our DFT code's without it, plus the changes that VASP finds in r²SCAN, since our DFT code can't add it with our PAW files that hold 4f electrons in the core."], "structure": {"cell": {"a": 4.188, "b": 9.971, "c": 12.257}, "sites": [["Tb", "2a", 0, 0, 0], ["Tb", "4i", 0, 0, 0.3232], ["Pt", "4h", 0, 0.2279, 0.5], ["Ga", "2d", 0.5, 0, 0.5], ["Ga", "8l", 0, 0.2791, 0.1293], ["Ga", "8l", 0, 0.3747, 0.3314]], "relaxed_in": "r²SCAN", "starting_structure": "a calculated one from the Materials Project"}, "values": {"filled_shells": {"Tb 5d": {"electrons_per_atom": 2.2, "centre_eV": -2.66, "lower_mark_eV": -7.5, "upper_mark_eV": -0.4}, "Pt 5d": {"electrons_per_atom": 8.9, "centre_eV": -3.92, "lower_mark_eV": -5.8, "upper_mark_eV": -2.0}, "Ga 4s": {"electrons_per_atom": 1.0, "centre_eV": -7.05, "lower_mark_eV": -10.1, "upper_mark_eV": -2.3}, "Ga 4p": {"electrons_per_atom": 2.2, "centre_eV": -3.68, "lower_mark_eV": -8.3, "upper_mark_eV": -0.9}}, "states_at_the_fermi_level_per_eV_per_atom": 0.28, "mean_states_per_eV_per_atom_in_ranges_from_the_fermi_level": {"−1.5 to 0 eV": 0.4, "−0.3 to 0 eV": 0.29, "0 to 0.3 eV": 0.27, "0 to 1.5 eV": 0.29}, "shares_at_the_fermi_level_percent": {"Tb 5d": 40, "Ga 4p": 38, "Pt 5d": 9, "Ga 4s": 8, "the rest": 6}, "states_at_the_fermi_level_per_eV_per_atom_of_its_element": {"Tb 5d": 0.52, "Pt 5d": 0.17, "Ga 4s": 0.034, "Ga 4p": 0.16}}, "ground_state": {"method": "r²SCAN", "program": "our DFT code", "energy_above_hull_meV_per_atom": 11, "magnetic_order_without_4f_moments": "none"}, "notes_on_the_results": {"notes": ["Within 1.5 eV of the Fermi level the density of states, per eV and atom and averaged over about 0.1 eV, is highest (0.51) at −1.20 eV. Within 1.5 eV of the Fermi level it is lowest (0.25) at +1.00 eV."]}, "run_times": {"this_property": ["Our DFT code, r²SCAN single point with density of states (14 atoms, 9×9×9 k-mesh, 17×17×17 k-mesh for the density of states): 1.9 min on 16 vCPUs (AMD EPYC)."]}}